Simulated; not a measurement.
{"formula": "SrAu4Ga8Si", "space_group": "P4mm", "property": "plasma frequency and Fermi velocity", "method": {"name": "r²SCAN", "program": "The DFT code and BoltzTraP2 26.3.1", "known_error": "In our tests on 28 metals, its plasma frequencies missed the measured ones by 13% in the median and were mostly too high, most of all in the magnets Fe and FeSn, at 1.7 and 2.6 times the measured."}, "notes": ["BoltzTraP2 interpolated the bands from 3388 irreducible k-points. The sums over the Fermi surface are at 300 K, without spin–orbit coupling. The plasma frequency is Drude's, unscreened. All electrons are taken to have one mean free path λ, which isn't calculated. Correlations that make electrons heavier are left out."], "structure": {"cell": {"a": 4.389, "c": 14.121}, "sites": [["Sr", "1a", 0, 0, 0], ["Au", "1a", 0, 0, 0.2884], ["Au", "1a", 0, 0, 0.7047], ["Au", "1b", 0.5, 0.5, 0.4946], ["Au", "1b", 0.5, 0.5, 0.9154], ["Ga", "2c", 0.5, 0, 0.1863], ["Ga", "2c", 0.5, 0, 0.3909], ["Ga", "2c", 0.5, 0, 0.602], ["Ga", "2c", 0.5, 0, 0.8107], ["Si", "1b", 0.5, 0.5, 0.0885]], "relaxed_in": "r²SCAN", "starting_structure": "a calculated one, made by putting other elements into a structure from the Materials Project or the Crystallography Open Database and relaxing it with the learned potential PET-OMat"}, "values": {"plasma_frequency_eV": 5.09, "rms_fermi_velocity_1e5_m_per_s": 7.69, "resistivity_times_mean_free_path_1e-16_ohm_m2": 15.7, "lowest_plasma_frequency_eV": 3.0, "highest_plasma_frequency_eV": 5.86, "resistivity_times_mean_free_path_along_best_axis_1e-16_ohm_m2": 12.2, "resistivity_times_mean_free_path_along_worst_axis_1e-16_ohm_m2": 37.3}, "ground_state": {"method": "r²SCAN", "program": "dft", "energy_above_hull_meV_per_atom": 8, "magnetic_order": "none"}, "notes_on_the_results": {"notes": ["The plasma frequency is 5.86 eV in the ab plane and 3.00 along c, with a root mean square of 5.09. On their own k-mesh, these sums have 0.33 states per eV and atom at the Fermi level.", "The resistivity times λ is 12.2 × 10⁻¹⁶ Ω m² in the ab plane and 37.3 along c, with a harmonic mean of 15.7."]}, "run_times": {"this_property": ["r²SCAN single point with band energies, 13 runs (14 atoms, 243 k-points): from 14 s (bands at 40 k-points) to 1.9 min (bands at 1,129 k-points) on 16 vCPUs (AMD EPYC), summing to 13 min.", "BoltzTraP2, band interpolation and Boltzmann transport, 5 runs (14 atoms): from 4 s (6 bands, 40 irreducible k-points) to 18 s (7 bands, 1,265 irreducible k-points) on 4 vCPUs (AMD EPYC), summing to 46 s.", "BoltzTraP2, band interpolation and Boltzmann transport (14 atoms, 7 bands, 3,388 irreducible k-points): 62 s on 32 vCPUs (AMD EPYC).", "Together these used 4.0 vCPU-hours."]}}